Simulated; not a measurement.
{"formula": "BaZnF4", "space_group": "Cmc2_1", "property": "relaxed structure and ground state", "method": {"name": "rVV10", "program": "VASP 6.6.1", "in_general": "The crystal is relaxed with density functional theory in VASP, a plane-wave PAW code, using rVV10, a nonlocal van der Waals functional, with spin. DFT starts from a learned potential's guess (PET-MAD or PET-OMat) where that lies near the starting structure, and from the starting structure too where the guess goes far. A few collinear magnetic orders are tried wherever a moment survives, and the relaxation keeps the starting symmetry unless such an order lowers it. All this is at 0 K, for perfectly ordered crystals, without zero-point energy, spin–orbit coupling or a Hubbard U. VASP gives the energies, forces and stresses, and our own optimiser moves the atoms and the cell, with the stress corrected for the finite cutoff."}, "structure": {"cell": {"a": 4.259, "b": 14.585, "c": 5.872}, "sites": [["Ba", "4a", 0, 0.1468, 0], ["Zn", "4a", 0, 0.4115, 0.0376], ["F", "4a", 0, 0.0773, 0.55], ["F", "4a", 0, 0.2995, 0.2421], ["F", "4a", 0, 0.3299, 0.7653], ["F", "4a", 0, 0.4695, 0.3696]], "relaxed_in": "rVV10", "starting_structure": "a measured one from the Crystallography Open Database", "before_relaxation": {"space_group": "Cmc2_1", "cell": {"a": 4.204, "b": 14.573, "c": 5.848}, "sites": [["Ba", "4a", 0, 0.1474, 0], ["Zn", "4a", 0, 0.413, 0.037], ["F", "4a", 0, 0.0807, 0.5455], ["F", "4a", 0, 0.3022, 0.2374], ["F", "4a", 0, 0.3336, 0.7662], ["F", "4a", 0, 0.4712, 0.3626]]}}, "values": {"volume_Å3_per_atom": 15.2, "density_g_per_cm3": 5.07, "formation_energy_eV_per_atom": -3.264, "band_gap_eV": 4.41, "least_direct_gap_eV": 4.42, "magnetic_order": "none"}, "measured": ["Measured at 290 K: a = 4.204 Å, b = 14.573 Å and c = 5.848 Å (Posse et al., Acta Crystallographica B, 2009; COD 2104455). The relaxed volume is 1.8% larger. In the measured cell, the relaxed fractional coordinates put every atom within 0.06 Å of its measured place."], "notes_on_the_results": {"notes": ["Relaxed BaZnF₄: space group Cmc2_1, 12 atoms in the primitive cell, 15.20 Å³ per atom, 5.07 g/cm³", "Neighbours: Ba has 11 F at 2.64 to 3.39 Å [2 more F at 3.99 Å]. Zn has 6 F at 1.99 to 2.14 Å [ZnF₆ octahedron, angles 77 to 97°]. F1 has 2 Zn at 2.14 Å (170° apart) and 3 Ba (1 at 2.83, 1 at 3.28 and 1 at 3.39 Å). F2 has 1 Zn at 2.03 Å and 3 Ba (1 at 2.64 and 2 at 2.73 Å). F3 has 1 Zn at 1.99 Å and 3 Ba (2 at 2.66 and 1 at 3.00 Å). F4 has 2 Zn at 2.00 and 2.13 Å (143° apart) and 2 Ba at 2.83 Å. The shortest Ba–Zn distance is 3.55 Å and Zn–Zn 3.91 Å.", "Formation energy: −3.264 eV per atom, from bcc Ba (space group Im-3m), hcp Zn (space group P6_3/mmc) and F₂ molecules.", "Magnetism: no moments survive from a start with parallel spins.", "Band gap (rVV10): 4.41 eV, indirect, from a point near k = (0.4, 0, 0) to Γ. The least direct gap is 4.42 eV, at Γ. Here k is in the reciprocal axes of the conventional cell."]}, "run_times": {"this_calculation": ["VASP, rVV10 single point, 2 runs (12 atoms): 43 s (36 k-points, spin-polarised, light settings) and 84 s (135 k-points) on 16 vCPUs.", "The learned potential PET-OMat, finite-difference Hessian to precondition DFT's relaxation (12 atoms): 10 s on 4 vCPUs (Intel Xeon).", "VASP, rVV10 relaxation (12 atoms, 36 k-points, 3 steps): 2.0 min on 16 vCPUs (Intel Xeon).", "VASP, rVV10 single point with band energies (12 atoms, 48 k-points, bands at 116 k-points): 3.5 min on 16 vCPUs (Intel Xeon).", "Together these used 2.1 vCPU-hours."]}}